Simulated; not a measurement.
{"formula": "K2Sr3Mn2(P2O7)3", "space_group": "P2_1", "property": "effective masses", "method": {"name": "r²SCAN+U without spin–orbit coupling or phonons, as the bare bands' conductivity masses, averaged over each edge's carriers at 300 K", "program": "The DFT code and BoltzTraP2 26.3.1"}, "notes": ["A carrier's mass is the harmonic mean over directions.", "The distance to the next band is the least at one k-point, among the states within 0.1 eV of the edge.", "The masses are averaged over magnetic domains.", "The moments are held in their order, which a real crystal may have lost at 300 K. Another order, even of nearly the same energy, can halve or double a heavy mass.", "Values are capped at 50 mₑ. A heavier mass is only rough, and the interpolation's noise can make it far too light.", "These masses can depend strongly on the U, and with the same U two codes differed by a quarter in one of our tests. Real carriers in such a crystal may hop as small polarons, which are left out.", "The remaining notes are on the crystal's structure and ground state.", "In our tests on oxides of divalent Mn or Ni, the gap in r²SCAN with a U was mostly too narrow, by up to 1.8 eV.", "r²SCAN+U can choose the wrong magnetic order, or give one to a crystal that really has none."], "caution": "Some of these results are doubtful; see the notes after them.", "structure": {"cell": {"a": 13.263, "b": 5.347, "c": 13.775, "beta": 99.91}, "sites": [["K", "2a", 0.0579, -0.007, 0.4154], ["K", "2a", 0.0667, 0.5442, 0.8962], ["Sr", "2a", 0.253, 0.9939, 0.1471], ["Sr", "2a", 0.2791, 0.547, 0.6641], ["Sr", "2a", 0.4897, 0.5131, 0.2479], ["Mn", "2a", 0.2695, 0.5388, 0.3807], ["Mn", "2a", 0.2855, 0.0043, 0.873], ["P", "2a", 0.0915, 0.5491, 0.1884], ["P", "2a", 0.0926, 0.0525, 0.7075], ["P", "2a", 0.3084, 0.4991, 0.0199], ["P", "2a", 0.3097, 0.0483, 0.5287], ["P", "2a", 0.4219, 0.0409, 0.3691], ["P", "2a", 0.4417, 0.5002, 0.8773], ["O", "2a", 0.0275, 0.067, 0.7982], ["O", "2a", 0.0272, 0.9502, 0.6162], ["O", "2a", 0.0946, 0.6993, 0.0959], ["O", "2a", 0.1152, 0.2732, 0.184], ["O", "2a", 0.1284, 0.3201, 0.6986], ["O", "2a", 0.1554, 0.6828, 0.2775], ["O", "2a", 0.1811, 0.8782, 0.7524], ["O", "2a", 0.25, 0.2669, 0.9773], ["O", "2a", 0.2467, 0.277, 0.4894], ["O", "2a", 0.2555, 0.803, 0.4962], ["O", "2a", 0.2586, 0.7402, 0.9777], ["O", "2a", 0.3259, 0.4965, 0.1309], ["O", "2a", 0.3421, 0.0615, 0.6387], ["O", "2a", 0.3516, 0.2463, 0.3176], ["O", "2a", 0.3796, 0.7855, 0.3325], ["O", "2a", 0.3793, 0.2847, 0.823], ["O", "2a", 0.3947, 0.7452, 0.8329], ["O", "2a", 0.4155, 0.0561, 0.4844], ["O", "2a", 0.4224, 0.4882, 0.9895], ["O", "2a", 0.4462, 0.9777, 0.1252], ["O", "2a", 0.4686, 0.582, 0.6421]], "relaxed_in": "r²SCAN+U (U = 1.7 eV on Mn)", "starting_structure": "a measured one from the Crystallography Open Database"}, "values": {"electron_mass_mₑ": 0.56, "electron_masses_by_direction_mₑ": {"at 11° from c": 0.57, "across that direction": 0.56}, "electron_density_of_states_mass_mₑ": 0.55, "effective_density_of_conduction_states_at_300_K_per_cm3": 1e+19, "distance_to_the_next_conduction_band_of_its_spin_eV": 0.53, "hole_mass_mₑ": "over 50", "hole_masses_by_direction_mₑ": {"along b": "over 50", "at 3° from a": "over 50", "at 3° from the normal to the ab plane": "over 50"}, "hole_density_of_states_mass_mₑ": 12, "effective_density_of_valence_states_at_300_K_per_cm3": 1.1e+21, "distance_to_the_next_valence_band_of_its_spin_eV": 0.01}, "ground_state": {"method": "r²SCAN+U", "program": "dft", "energy_above_hull_meV_per_atom": 6, "magnetic_order": "antiferromagnetic"}, "notes_on_the_results": {"notes": ["Holes: 75 mₑ along b, 2700 at 3° from a and 9400 at 3° from the normal to the ab plane, with a harmonic mean of 220. Their density-of-states mass, with all bands and valleys, is 12.3 mₑ. At the edge's own wavevector, the next band of its spin lies 0.03 eV lower. Among the states within 0.1 eV of the edge, that vertical distance falls to about 0.01 eV.", "The magnetic cell is twice as large as the crystal's primitive cell. That folds the bands, so the next band can be the same one, brought from another wavevector."], "on_the_method": {"known_error": "We have no test on magnets or on bands as narrow as its holes', whose masses depend strongly on the functional and the U, and whose real carriers often hop as small polarons."}}, "run_times": {"this_property": ["r²SCAN+U single point with band energies, 12 runs (136 atoms, 24 k-points, spin-polarised): from 9.2 min (bands at 19 k-points) to 30 min (bands at 104 k-points) on 16 vCPUs (AMD EPYC), summing to 4.9 h.", "BoltzTraP2, band interpolation and Boltzmann transport (136 atoms, 20 bands, 407 irreducible k-points): 4 s on 4 vCPUs (AMD EPYC).", "Together these used 78 vCPU-hours."]}}